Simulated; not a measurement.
{"formula": "CrMnB2", "space_group": "Amm2", "property": "magnetic moments under pressure", "method": {"name": "r²SCAN, from cells of slightly less and more volume with the shape and atoms relaxed, at 0 K", "program": "dft", "known_error": "In our tests of r²SCAN on three strongly magnetic metals, the net moment's fall with pressure was within 12% of the measured one in two of them, but three times too small in YFe₂, and in 29 crystals whose d ln m/d ln V was 1 or more, another meta-GGA found no magnetic order in half, and typically differed by a factor of two in the rest."}, "notes": ["The remaining notes are on the crystal's structure and ground state.", "r²SCAN puts the magnetic metals Cr, Fe and Co too low in energy beside many of their compounds, so one that has been made can seem unstable, most of all where that element is among its competing phases.", "r²SCAN can give a metal moments that are too large, or that the real one lacks, and can choose the wrong order."], "values": {"log_moment_slope_with_log_volume": 1.61, "hydrostatic_bulk_modulus_GPa": 258}, "structure": {"cell": {"a": 2.908, "b": 2.979, "c": 7.732}, "sites": [["Cr", "2a", 0, 0, 0], ["Mn", "2b", 0.5, 0, 0.2867], ["B", "2a", 0, 0, 0.7091], ["B", "2b", 0.5, 0, 0.5757]], "relaxed_in": "r²SCAN", "starting_structure": "a calculated one from the Materials Project"}, "ground_state": {"method": "r²SCAN", "program": "dft", "energy_above_hull_meV_per_atom": 11, "magnetic_order": "antiferromagnetic"}, "notes_on_the_results": {"notes": ["With 2% less and more volume (steps of 0.02 in ln V), and the shape and atoms relaxed, in the same magnetic order, the pressure changes by +5.40 and −4.92 GPa, which is a bulk modulus of 258 GPa. Each 1% of volume changes a by 0.32%, b by 0.36% and c by 0.31%.", "The integral of the spin density's size, which is 0.76 μB per atom, changes by −3.22% when squeezed and by +3.22% when stretched, so d ln m/d ln V is 1.61."]}, "run_times": {"this_property": ["r²SCAN relaxation in a fixed cell, 7 runs (16 atoms, 648 k-points, spin-polarised): from 45 s (1 step) to 1.7 min (4 steps) on 16 vCPUs (AMD EPYC), summing to 8.1 min."]}}